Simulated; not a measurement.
{"formula": "CaY5S6", "space_group": "C2/m", "property": "relaxed structure and formation energy", "method": {"name": "r²SCAN", "program": "dft", "known_error": "On compounds other than oxides and halides in our tests, it missed measured formation enthalpies by 0.06 eV per atom and volumes by 1.6% on average. Its competing phases and elements may have used one too. Put on one zero, their energies agreed within 0.13 meV per atom in nine of ten, but about one magnetic run in fifty ended in another state."}, "notes": ["A learned potential took the relaxation's first steps, and DFT finished it. No distortion of lower symmetry was looked for, except any that an order of spins or orbitals brings, so the crystal may be unstable against one.", "The hull is built from a list of measured and predicted phases of these elements, in the same method. Most of those were relaxed by a learned potential and then loosely by DFT, which in a few left the potential's cell as it was.", "In our tests the cohesive energies of 22 transition metals missed by 0.4 eV per atom on average, and a compound carries its elements' errors in proportion.", "The states at the Fermi level are averaged over about 0.1 eV.", "A label such as Y1 counts that element's sites, in the structure's order.", "The formation energy is relative to fcc Ca, hcp Y (ferromagnetic in r²SCAN, unlike the real metal; the moments lower that metal by about 40 meV per Y atom) and orthorhombic S₈.", "Our list of phases has no other structure of this formula, so none was compared."], "values": {"formation_energy_eV_per_atom": -2.29, "energy_above_hull_meV_per_atom": 8, "cohesive_energy_eV_per_atom": 5.66, "band_gap_eV": 0.0, "states_at_fermi_level_per_eV_per_atom": 0.38, "unenhanced_sommerfeld_coefficient_mJ_per_K2_per_mol_of_atoms": 0.89, "density_g_per_cm3": 4.4, "volume_Å3_per_atom": 21.29, "magnetic_order": "none", "dimensions_of_bonding": 3, "is_polar": false, "nearest_neighbours_Å": {"Y–S": 2.76, "Ca–S": 2.77}, "neighbours": {"Ca": "6 S (2 at 2.77 and 4 at 2.78 Å) [CaS₆ octahedron]", "Y1": "6 S (4 at 2.77 and 2 at 2.78 Å) [YS₆ octahedron]", "Y2": "6 S (2 at 2.77 and 4 at 2.78 Å) [YS₆ octahedron]", "Y3": "6 S (2 at 2.76, 2 at 2.77 and 2 at 2.78 Å) [YS₆ octahedron]", "S1": "5 Y (2 at 2.76, 2 at 2.77 and 1 at 2.78 Å) and 1 Ca at 2.77 Å", "S2": "5 Y (2 at 2.77 and 3 at 2.78 Å) and 1 Ca at 2.78 Å"}, "shortest_distances_of_other_pairs_Å": {"Y–Y": 3.88, "Ca–Y": 3.91}, "lowest_mixture_of_other_formulas": [{"formula": "YS", "space_group": "Fm-3m", "share_of_atoms": 0.5, "formation_energy_eV_per_atom": -2.264, "structure_is_from": "the Materials Project"}, {"formula": "CaY2S3", "space_group": "P-3m1", "share_of_atoms": 0.5, "formation_energy_eV_per_atom": -2.333, "structure_is_by_analogy": true}], "energy_above_that_mixture_meV_per_atom": 8}, "structure": {"cell": {"a": 6.779, "b": 11.772, "c": 6.794, "beta": 109.51}, "sites": [["Ca", "2a", 0, 0, 0], ["Y", "2d", 0, 0.5, 0.5], ["Y", "4g", 0, 0.3332, 0], ["Y", "4h", 0, 0.1649, 0.5], ["S", "4i", 0.2506, 0, 0.7516], ["S", "8j", 0.2493, 0.3332, 0.7484]], "relaxed_in": "r²SCAN", "before_relaxation": {"source": "a calculated one from the Alexandria database", "space_group": "C2/m", "cell": {"a": 6.795, "b": 11.803, "c": 6.815, "beta": 109.41}, "sites": [["Ca", "2a", 0, 0, 0], ["Y", "2d", 0, 0.5, 0.5], ["Y", "4g", 0, 0.3326, 0], ["Y", "4h", 0, 0.1658, 0.5], ["S", "4i", 0.2505, 0, 0.7515], ["S", "8j", 0.2494, 0.3333, 0.7484]]}}, "notes_on_the_results": {"notes": ["Through its 6 S, Ca shares edges with 12 Y, and corners with 6 Y. Through their 6 S, Y1 and Y3 each share edges with 2 Ca and 10 Y, and corners with 2 Ca and 4 Y (Y–S–Y 179 to 180°). Through its 6 S, Y2 shares edges with 3 Ca and 9 Y, and corners with 6 Y (Y–S–Y 179 to 180°).", "The relaxed crystal is itself among the listed phases, one from Alexandria.", "No lower state came from starting with parallel spins."]}, "run_times": {"relaxation_and_ground_state": ["The learned potential PET-MAD, first guess at the structure, which DFT may not use (12 atoms): 9 s on 4 vCPUs (Intel Xeon).", "r²SCAN single point, 2 runs (12 atoms): 10 s (32 k-points, spin-polarised) and 14 s (135 k-points, light settings) on 4 vCPUs (AMD EPYC).", "r²SCAN single point, 3 runs (12 atoms): from 9 s (135 k-points, spin-polarised, light settings) to 13 s (360 k-points) on 16 vCPUs (AMD EPYC), summing to 33 s.", "r²SCAN relaxation, 2 runs (12 atoms, 4 steps): 13 s (180 k-points) and 20 s (360 k-points) on 16 vCPUs (AMD EPYC).", "r²SCAN single point with band energies (12 atoms, 192 k-points, bands at 269 k-points): 15 s on 16 vCPUs (AMD EPYC).", "Together these used 24 vCPU-minutes."]}}